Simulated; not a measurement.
{"formula": "HfTiN2", "space_group": "P4/mmm", "property": "thermal expansion", "method": {"name": "the quasi-harmonic approximation to first order (Grüneisen's relation), by finite displacements in r²SCAN", "program": "The DFT code for the forces and stresses, with our own scripts for the phonons and their sums", "known_error": "In our test of r²SCAN on 24 metals, mostly elements, the mean coefficient near 300 K was typically 10% from the measured one, and nine in ten were within 27%, while along an axis r²SCAN and PBEsol differed by up to 7 × 10⁻⁶/K in seven metals, and by 17 in a layered one."}, "notes": ["The phonons are frozen waves at 2 special wavevectors, in supercells of up to 16 atoms, with the crystal pulled and pushed by up to 0.8%.", "The modes and the stiffness are kept as at 0 K, so above 300 K a real crystal's coefficient usually rises further than these do.", "The full quasi-harmonic approximation, which lets the crystal soften as it swells and here, as a simplification, takes each frequency as a straight line in the strain, is no surer than the first order.", "In our test, a finer set of wavevectors typically moved the Grüneisen parameter of a group of modes by under 0.1, but by up to 0.4, and its mean frequency by up to 6%.", "The listed modes are at the volume of 0 K, and their Grüneisen parameters are for pressure from all sides. A single mode's is less sure than a group's, above all at a low frequency.", "In a metal the axes are much less sure than their mean.", "Left out are defects, melting and other changes of phase, and any anharmonicity beyond the modes' shift with strain.", "A mean coefficient is over the directions, and at one temperature unless a range is named. The bulk moduli are Reuss's bound. Those at 0 and 300 K are the static lattice's at those temperatures' volumes, so they have only the softening that comes from swelling. The modes are grouped by frequency, and their Grüneisen parameters are weighted by heat capacity. Those, the thermal pressures and any compliances are at the volume of 0 K with zero-point motion, and the mean coefficient is the thermal pressure over three times the modulus there.", "Wavevectors q are in the reciprocal axes of the conventional cell.", "The values leave out spin–orbit coupling."], "values": {"mean_linear_expansion_at_300_K_1e-6_per_K": 7.0, "expansion_by_axis_at_300_K_1e-6_per_K": {"a": 8.0, "b": 8.0, "c": 5.2}, "thermal_pressure_by_axis_at_300_K_MPa_per_K": {"a": 6.2, "b": 6.2, "c": 5.0}, "compliances_at_0_K_per_TPa": {"S11 + S12": 1.54, "S13": -0.32, "S33": 1.84}, "mean_linear_expansion_by_temperature_1e-6_per_K": {"100 K": 3.1, "200 K": 5.7, "300 K": 7.0, "400 K": 7.8, "500 K": 8.2, "700 K": 8.6, "1000 K": 8.9, "1300 K": 9.0}, "mean_linear_expansion_from_300_to_1000_K_1e-6_per_K": 8.3, "fully_quasi_harmonic_expansion_at_300_K_1e-6_per_K": 7.3, "electrons_part_of_expansion_1e-6_per_K": 0.1, "mean_gruneisen_parameter_at_300_K": 1.9, "mean_frequency_by_half_of_the_modes_cm-1": {"lower": 172, "upper": 514}, "gruneisen_parameter_by_half_of_the_modes": {"lower": 2.0, "upper": 1.8}, "part_of_mean_expansion_by_half_of_the_modes_1e-6_per_K": {"lower": 4.4, "upper": 2.6}, "thermal_pressure_at_300_K_MPa_per_K": 5.8, "zero_point_swelling_percent_of_volume": 0.63, "volume_at_300_K_Å3_per_atom": 10.78, "density_at_300_K_g_per_cm3": 9.8, "static_bulk_modulus_GPa": 281, "bulk_modulus_at_0_K_GPa": 275, "bulk_modulus_at_300_K_GPa": 271, "heat_capacity_at_constant_pressure_at_300_K_J_per_K_mol_atoms": 20.0, "specific_heat_at_300_K_J_per_g_K": 0.314, "electrons_part_of_heat_capacity_J_per_K_mol_atoms": 0.3, "calculated_wavevectors": [{"at": "q = (1/4, 0, 1/4)", "percent_of_zone": 50.0, "modes_as_cm-1_and_gruneisen_parameter": [[113, 2.1], [113, 2.4], [151, 1.8], [182, 2.11], [221, 1.58], [231, 1.79], [432, 1.96], [442, 1.88], [455, 1.67], [571, 1.86], [583, 1.76], [594, 1.76]]}, {"at": "q = (1/2, 1/4, 1/4)", "percent_of_zone": 50.0, "modes_as_cm-1_and_gruneisen_parameter": [[123, 2.5], [151, 1.6], [162, 3.0], [183, 1.42], [187, 1.89], [250, 1.58], [422, 2.0], [444, 1.77], [458, 1.6], [581, 1.74], [583, 1.75], [605, 1.71]]}]}, "structure": {"cell": {"a": 3.116, "c": 4.395}, "sites": [["Hf", "1a", 0, 0, 0], ["Ti", "1d", 0.5, 0.5, 0.5], ["N", "1b", 0, 0, 0.5], ["N", "1c", 0.5, 0.5, 0]], "relaxed_in": "r²SCAN", "starting_structure": "an ordered model of a disordered alloy, made by putting other elements into a structure from the Materials Project or the Crystallography Open Database and relaxing it with the learned potential PET-OMat"}, "ground_state": {"method": "r²SCAN", "program": "dft", "energy_above_hull_meV_per_atom": 46, "magnetic_order": "none"}, "notes_on_the_results": {"notes": ["The wavevectors were chosen by the learned potentials PET-OMAD and PET-MAD, which give 5.5 and 7.2 × 10⁻⁶/K for the mean coefficient, on structures that the potentials relaxed and DFT didn't. In our tests such a set typically missed a denser one's mean coefficient by 1%, and one time in ten by 4%, and an axis by three times as much.", "No mode at these wavevectors has a negative Grüneisen parameter.", "In DFT the crystal has no imaginary mode at the wavevectors that were calculated for these numbers, near the volume that zero-point motion gives it. The electrons are smeared by 0.25 eV, which can hide an instability that comes from states near the Fermi level. The crystal is stable throughout the zone in the learned potentials PET-OMAD, PET-MAD and PET-OMat, on structures that the potentials relaxed and DFT didn't.", "A separate calculation of its harmonic spectrum, by frozen waves, found no imaginary mode at its own wavevectors.", "The remaining notes are on the crystal's structure and ground state.", "Another structure of this formula, one from Alexandria in space group I4_1/amd, lies 6 meV per atom below the crystal."]}, "run_times": {"this_property": ["The learned potential PET-OMAD, relaxation, and quasi-harmonic phonons in supercells (4-atom unit cell): 59 s on 4 vCPUs (Intel Xeon).", "The learned potential PET-MAD, relaxation, and quasi-harmonic phonons in supercells (4-atom unit cell): 76 s on 4 vCPUs (Intel Xeon).", "The learned potential PET-OMat, relaxation, and quasi-harmonic phonons in supercells (4-atom unit cell): 58 s on 4 vCPUs (Intel Xeon).", "r²SCAN single point, 10 runs (4 atoms, 2,916 k-points): 13 to 16 s each on 4 vCPUs (AMD EPYC), summing to 2.3 min.", "r²SCAN single point, 28 runs (16 atoms): from 14 s (162 k-points) to 29 s (180 k-points) on 16 vCPUs (AMD EPYC), summing to 9.8 min.", "Together these used 3.0 vCPU-hours."]}}